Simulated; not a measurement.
{"property": "hyperfine couplings of a paramagnetic defect, as ESR and ENDOR would see them", "host": "monoclinic HfO₂", "formula": "HfO2", "defect": "Al on a site of Hf next to an interstitial Cu", "symbol": "Al_Hf–Cu_i", "charge": -1, "spin_S": "1/2", "method": "Every coupling is calculated by DFT, and not measured, in the plane-wave PAW program VASP 6.6.1 (a patched build), with the tensors as in Szász, Hornos, Marsman and Gali (Phys. Rev. B 88, 075202). Each is under its method's name: the screened hybrid HSE06; DD-PBE0, an unscreened hybrid with a share of 1/ε∞ = 0.22 of exact exchange (with ε∞ from r²SCAN in our DFT code); the meta-GGA r²SCAN; or the GGA PBEsol. With less exact exchange a trapped carrier tends to spread further. The cell has 144 sites, on r²SCAN's lattice from our DFT code, with the Γ point alone, a cutoff of 450 eV and the PAW files Al_GW, Cu_pv, Hf_sv and O. The starting structure and the spin came from an earlier search over sites, shapes and spins, in r²SCAN and HSE06 in our DFT code. HSE06 relaxed it at that spin, aiming at forces under 0.05 eV/Å. Each method was then made self-consistent at that one structure and spin, from HSE06's orbitals. The contact term includes VASP's perturbative term for the core's polarisation at Cu and O, which VASP finds with a GGA's potential in every method. It leaves out the frozen core's polarisation at Al and Hf. No quadrupole coupling is given for Hf, as the field gradient there depends too much on the PAW file or on spin–orbit coupling. The calculation is scalar-relativistic, with no spin–orbit coupling, and so has no g shift and no orbital term. It has no vibrations either. Nuclear spins, moments and abundances are from EasySpin's table, after Stone (IAEA INDC(NDS)-0658 and 0650).", "lab_check": "For transition-metal guests' own nuclei, the method missed its check against 28 measured couplings: HSE06's median error in a coupling's size was 39%, with 8 within 30%. DD-PBE0's was 39%, r²SCAN's 51% and PBEsol's 48%. Even the 16 d³ and d⁵ ions of V to Fe, which have little orbital moment, were all too small in size in HSE06, by 30 to 57%. The 5 d⁷ and d⁸ ions of Co, Ni and Cu, whose orbital term is left out, were all too large, by 15 to 216%. For nuclei other than transition-metal guests' own, the method passed its check against 73 measured couplings of 45 centres: HSE06's median error in a coupling's size was 7%, with 65 within 30%. DD-PBE0's was 7%, r²SCAN's 10% and PBEsol's 19%. HSE06's median error in 16 measured quadrupole couplings' sizes was 8%, and 58 of 71 centres had the point group of their source's model. Signs weren't checked, and many of the measured values were read from abstracts or from others' tables. Another 8 measured centres have no finished calculation.", "known_error": "In tests in HSE06 on a few centres, the largest coupling of the atom with the most spin changed by up to 7% in a cell twice as large (5 centres, in SiC, AlN, Si₃N₄ and HfO₂), by up to 3% with a higher cutoff and finer grids (9 centres), and by under 1% when relaxed further (10). In the first two of those tests, weaker couplings changed by up to 11% and 6%. All of those were at the Γ point. For five more centres in smaller cells of InGaZnO₄, In₂O₃ and ZnO, three of them at a mean-value point, the higher cutoff and finer grids changed none by over 4%. In narrower gaps the spin reaches further, and the errors are larger: for Se⁺ in Si, in PBEsol, 512 sites on a mesh changed the nearest Si's coupling by about 20%, and a weaker one by over a factor of two. Each PAW file was tested on a few small radicals or free ions, against all-electron X2C in PySCF in the same functional, with the coupling's operator by our own code. Each isotope below has VASP's error in a for the worst test with s-like spin, and for the worst with pure p or d spin, whose a comes from polarisation alone, where there was such a test. Those errors are percentages of the all-electron HSE06 value, and a positive one lies on the side away from zero. With p or d spin, much of r²SCAN's and PBEsol's difference from HSE06 in a is this error in the core's treatment, so b and the atoms' spins compare the functionals more fairly. The field gradients weren't tested in that way. Quadrupole couplings of B, Zn, Ga, Ge and In may be somewhat off. Searching 61 defects again, with three times the random moves, found a lower state at 7 of their 183 stable charges (4%).", "definitions": "Couplings are for H = S·A·I, with the state's whole spin S, and include the sign of the isotope's magnetic moment. The isotropic part a is the contact term. The axial part b is half of the dipolar principal value of largest size, so an axial tensor has a + 2b along its axis and a − b across it. At g = 2, 28.0 MHz splits a line by 1 mT. Vzz is the electric field gradient's principal value of largest size, and η is |Vxx − Vyy|/|Vzz|. In the methods other than HSE06, b and Vzz are from the principal values whose axes lie nearest to HSE06's. An atom's spin is the net spin, in electrons, of all the space that is nearer to it than to any other atom, so a vacancy's is shared among its neighbours. The parts by angular momentum are those within its PAW sphere, which misses much of a diffuse orbital and can take in some of a neighbour's. Places are in Å from the defect's middle. They and the axes are in the Cartesian frame of the primitive cell below. A small v is a vacancy.", "notes": ["In the search this charge was never the lowest, at any Fermi level in the gap, so it would be seen only out of equilibrium, as after light or irradiation.", "Spin lies in the d shell of Hf. Except in high-spin d⁵ and octahedral d³, the missing orbital term can change its couplings by up to a factor of three, or even their sign.", "The quadrupole coupling of Al may be somewhat too small, through its PAW file."], "structure_in_HSE06": {"in_words": "One Al lies 0.55 Å from a 7-fold site of Hf, with 5 O at 1.84 to 2.00 Å and 1 Cu at 2.53 Å. One Cu lies between the sites, with 3 O at 1.92 to 2.47 Å, 1 Al at 2.53 Å and 3 Hf at 2.60 to 2.84 Å. Those two atoms are 2.53 Å apart.", "atoms_as_element_x_y_z_spin": ["Al 1.07 -0.14 -0.66 0.00", "Cu -1.07 0.14 0.66 0.25", "O 2.07 -1.42 -1.53 0.00", "O -0.54 -1.14 -0.71 0.06", "O 0.24 0.73 -2.12 0.00", "O -0.15 1.81 0.45 0.01", "O 2.44 1.15 -1.12 0.00", "O 1.64 -1.11 1.00 0.00", "O -3.12 1.28 1.44 0.07", "O -1.26 -1.86 2.18 0.06", "O -0.69 0.83 3.10 0.02", "Hf -2.43 -0.26 2.83 0.16", "O -2.57 1.30 -1.20 0.02", "Hf -1.96 -2.38 0.25 0.12", "Hf -1.93 2.81 0.22 0.00", "O 2.20 1.40 1.59 0.00"]}, "spin_on_all_atoms_by_element": {"HSE06": {"Al": 0.0, "Cu": 0.26, "Hf": 0.38, "O": 0.36}, "DD-PBE0": {"Al": 0.0, "Cu": 0.26, "Hf": 0.38, "O": 0.37}, "r²SCAN": {"Al": 0.0, "Cu": 0.26, "Hf": 0.37, "O": 0.37}, "PBEsol": {"Al": 0.0, "Cu": 0.25, "Hf": 0.37, "O": 0.38}}, "isotopes": {"⁶³Cu": {"I": "3/2", "γ/2π_MHz/T": 11.3, "Q_barn": -0.22, "natural_abundance_percent": 69.17, "tests_on_radicals": {"with pure d spin": {"all_electron_a_in_HSE06_MHz": -367, "VASP's_error_percent": {"HSE06": -21, "r²SCAN": 2}}, "with s-like spin": {"all_electron_a_in_HSE06_MHz": 5937, "VASP's_error_percent": {"HSE06": 1, "r²SCAN": 1, "PBEsol": 3}}, "VASP's_error_in_b_in_HSE06_percent": 6}}, "²⁷Al": {"I": "5/2", "γ/2π_MHz/T": 11.103, "Q_barn": 0.1466, "natural_abundance_percent": 100.0, "tests_on_radicals": {"with s-like spin": {"all_electron_a_in_HSE06_MHz": 640, "VASP's_error_percent": {"HSE06": -1, "r²SCAN": -5, "PBEsol": 0}}, "with pure p spin": {"all_electron_a_in_HSE06_MHz": -118, "VASP's_error_percent": {"HSE06": 4, "r²SCAN": 11, "PBEsol": -4}}, "VASP's_error_in_b_in_HSE06_percent": 0}}, "¹⁷O": {"I": "5/2", "γ/2π_MHz/T": -5.774, "Q_barn": -0.0256, "natural_abundance_percent": 0.038, "tests_on_radicals": {"with s-like spin": {"all_electron_a_in_HSE06_MHz": -275, "VASP's_error_percent": {"HSE06": 3, "r²SCAN": 15, "PBEsol": 6}}, "with pure p spin": {"all_electron_a_in_HSE06_MHz": -58.8, "VASP's_error_percent": {"HSE06": 5, "r²SCAN": 69, "PBEsol": 19}}, "VASP's_error_in_b_in_HSE06_percent": 2}}, "¹⁷⁷Hf": {"I": "7/2", "γ/2π_MHz/T": 1.728, "Q_barn": 3.37, "natural_abundance_percent": 18.6, "tests_on_radicals": {"with pure d spin": "none", "with s-like spin": {"all_electron_a_in_HSE06_MHz": 511, "VASP's_error_percent": {"HSE06": 10, "r²SCAN": 10, "PBEsol": 12}}, "VASP's_error_in_b_in_HSE06_percent": -7}}}, "about_the_shells": "No symmetry was imposed on the runs. The approximate point group has those of the crystal's operations that keep the nearby atoms within 0.07 Å (0.2 Å in a flexible network, if its bonds match), and the main spins and their couplings within 15%, in HSE06 or on a mesh if one was run. Spins and tensors are averaged over it, since the supercell and its k-point often have less symmetry than the defect. Where they split like nuclei by more than that, the group found is too low. A shell is the nuclei of one element that lie about as far from the defect's middle and whose principal values match within about 5% of the largest, by symmetry or by chance. Its values are their mean, and its place, neighbours and axis are those of one of them. Only the defect's own atoms, those with the most spin and the most strongly coupled are given, and none that lies nearly as close to the defect's image in the next cell. The values are for one frozen structure, whose spin can be gathered on fewer atoms than ESR finds. A real centre that hops or tunnels between like distortions shows their average, and one on another of the host's sites may differ.", "approximate_point_group": "C1", "shells": [{"nucleus": "⁶³Cu", "count": 1, "role": "the defect's own and the one with the most spin in HSE06", "place_Å": "-1.07 0.14 0.66", "neighbours": "2 O at 1.92 to 1.95 Å, 1 Al at 2.53 Å and 3 Hf at 2.60 to 2.84 Å", "spin_on_each_atom": {"HSE06": 0.255, "DD-PBE0": 0.255, "r²SCAN": 0.259, "PBEsol": 0.247}, "spin_in_its_sphere_in_HSE06": {"s": 0.067, "p": 0.035, "d": -0.006}, "isotropic_a_MHz": {"HSE06": 1794, "DD-PBE0": 1794, "r²SCAN": 1902, "PBEsol": 1743}, "core's_part_of_a_in_HSE06_MHz": 9.04, "axial_b_MHz": {"HSE06": 51.4, "DD-PBE0": 51.1, "r²SCAN": 52.0, "PBEsol": 45.9}, "principal_values_in_HSE06_MHz": [1896, 1757, 1727], "axis_of_b_in_HSE06": "0.86 0.30 -0.41", "quadrupole_coupling_eQVzz/h_MHz": {"HSE06": -47.2, "DD-PBE0": -46.4, "r²SCAN": -44.5, "PBEsol": -37.9}, "η_in_HSE06": 0.75}, {"nucleus": "²⁷Al", "count": 1, "role": "the defect's own", "place_Å": "1.07 -0.14 -0.66", "from_the_nearest_atom_with_the_most_spin_Å": 2.53, "neighbours": "5 O at 1.84 to 2.00 Å and 1 Cu at 2.53 Å", "spin_on_each_atom": {"HSE06": 0.0, "DD-PBE0": 0.0, "r²SCAN": 0.0, "PBEsol": 0.0}, "isotropic_a_MHz": {"HSE06": -1.21, "DD-PBE0": -1.23, "r²SCAN": -1.54, "PBEsol": -1.67}, "axial_b_MHz": {"HSE06": 0.23, "DD-PBE0": 0.23, "r²SCAN": 0.22, "PBEsol": 0.23}, "principal_values_in_HSE06_MHz": [-1.62, -1.26, -0.75], "axis_of_b_in_HSE06": "0.92 0.08 -0.37", "quadrupole_coupling_eQVzz/h_MHz": {"HSE06": 6.84, "DD-PBE0": 6.79, "r²SCAN": 6.36, "PBEsol": 6.36}, "η_in_HSE06": 0.29}, {"nucleus": "¹⁷O", "count": 1, "place_Å": "-3.12 1.28 1.44", "from_the_nearest_atom_with_the_most_spin_Å": 2.47, "neighbours": "4 Hf at 2.08 to 2.29 Å", "spin_on_each_atom": {"HSE06": 0.069, "DD-PBE0": 0.069, "r²SCAN": 0.069, "PBEsol": 0.069}, "spin_in_its_sphere_in_HSE06": {"s": 0.004, "p": 0.038}, "isotropic_a_MHz": {"HSE06": -38.8, "DD-PBE0": -38.4, "r²SCAN": -44.1, "PBEsol": -33.3}, "core's_part_of_a_in_HSE06_MHz": 6.38, "axial_b_MHz": {"HSE06": -8.65, "DD-PBE0": -8.73, "r²SCAN": -8.79, "PBEsol": -8.67}, "principal_values_in_HSE06_MHz": [-56.1, -30.2, -30.1], "axis_of_b_in_HSE06": "0.84 -0.37 -0.40", "quadrupole_coupling_eQVzz/h_MHz": {"HSE06": -0.84, "DD-PBE0": -0.83, "r²SCAN": -0.83, "PBEsol": -0.77}, "η_in_HSE06": 0.83}, {"nucleus": "¹⁷O", "count": 1, "place_Å": "-0.54 -1.14 -0.71", "from_the_nearest_atom_with_the_most_spin_Å": 1.95, "neighbours": "1 Al at 1.89 Å, 1 Cu at 1.95 Å and 2 Hf at 2.12 to 2.16 Å", "spin_on_each_atom": {"HSE06": 0.063, "DD-PBE0": 0.064, "r²SCAN": 0.066, "PBEsol": 0.066}, "spin_in_its_sphere_in_HSE06": {"s": 0.003, "p": 0.047}, "isotropic_a_MHz": {"HSE06": -23.3, "DD-PBE0": -23.1, "r²SCAN": -28.3, "PBEsol": -20.6}, "core's_part_of_a_in_HSE06_MHz": 8.3, "axial_b_MHz": {"HSE06": -10.4, "DD-PBE0": -10.5, "r²SCAN": -11.0, "PBEsol": -10.5}, "principal_values_in_HSE06_MHz": [-44.2, -13.1, -12.8], "axis_of_b_in_HSE06": "-0.52 0.60 0.61", "quadrupole_coupling_eQVzz/h_MHz": {"HSE06": -1.87, "DD-PBE0": -1.9, "r²SCAN": -2.04, "PBEsol": -2.1}, "η_in_HSE06": 0.94}, {"nucleus": "¹⁷⁷Hf", "count": 1, "place_Å": "-2.43 -0.26 2.83", "from_the_nearest_atom_with_the_most_spin_Å": 2.6, "neighbours": "7 O at 2.08 to 2.28 Å and 1 Cu at 2.60 Å", "spin_on_each_atom": {"HSE06": 0.158, "DD-PBE0": 0.155, "r²SCAN": 0.151, "PBEsol": 0.136}, "spin_in_its_sphere_in_HSE06": {"s": 0.002, "p": 0.004, "d": 0.139}, "isotropic_a_MHz": {"HSE06": 27.0, "DD-PBE0": 27.1, "r²SCAN": 26.4}, "axial_b_MHz": {"HSE06": 8.08, "DD-PBE0": 8.17, "r²SCAN": 7.49, "PBEsol": 7.62}, "principal_values_in_HSE06_MHz": [43.1, 20.5, 17.3], "axis_of_b_in_HSE06": "-0.52 -0.16 0.84"}, {"nucleus": "¹⁷⁷Hf", "count": 1, "place_Å": "-4.64 2.34 2.40", "from_the_nearest_atom_with_the_most_spin_Å": 4.53, "neighbours": "7 O at 2.04 to 2.27 Å", "spin_on_each_atom": {"HSE06": 0.015, "DD-PBE0": 0.015, "r²SCAN": 0.017, "PBEsol": 0.019}, "spin_in_its_sphere_in_HSE06": {"s": 0.001, "p": 0.001, "d": 0.014}, "isotropic_a_MHz": {"HSE06": 35.5, "DD-PBE0": 36.1, "r²SCAN": 34.6, "PBEsol": 39.9}, "axial_b_MHz": {"HSE06": 0.97, "DD-PBE0": 1.0, "r²SCAN": 0.88, "PBEsol": 1.1}, "principal_values_in_HSE06_MHz": [37.4, 34.9, 34.2], "axis_of_b_in_HSE06": "0.73 -0.60 -0.34"}, {"nucleus": "¹⁷O", "count": 1, "place_Å": "-3.66 -1.35 1.24", "from_the_nearest_atom_with_the_most_spin_Å": 3.04, "neighbours": "4 Hf at 2.13 to 2.28 Å", "spin_on_each_atom": {"HSE06": 0.068, "DD-PBE0": 0.068, "r²SCAN": 0.064, "PBEsol": 0.061}, "spin_in_its_sphere_in_HSE06": {"s": 0.002, "p": 0.028}, "isotropic_a_MHz": {"HSE06": -13.2, "DD-PBE0": -12.8, "r²SCAN": -16.7, "PBEsol": -7.73}, "core's_part_of_a_in_HSE06_MHz": 5.14, "axial_b_MHz": {"HSE06": -7.03, "DD-PBE0": -7.01, "r²SCAN": -6.97, "PBEsol": -6.29}, "principal_values_in_HSE06_MHz": [-27.2, -6.22, -6.08], "axis_of_b_in_HSE06": "0.79 0.50 -0.35", "quadrupole_coupling_eQVzz/h_MHz": {"HSE06": -0.38, "DD-PBE0": -0.37, "r²SCAN": -0.38, "PBEsol": -0.31}, "η_in_HSE06": 0.6}, {"nucleus": "¹⁷⁷Hf", "count": 1, "place_Å": "-1.96 -2.38 0.25", "from_the_nearest_atom_with_the_most_spin_Å": 2.71, "neighbours": "7 O at 2.07 to 2.26 Å and 1 Cu at 2.71 Å", "spin_on_each_atom": {"HSE06": 0.119, "DD-PBE0": 0.117, "r²SCAN": 0.11, "PBEsol": 0.101}, "spin_in_its_sphere_in_HSE06": {"s": 0.001, "p": 0.002, "d": 0.099}, "isotropic_a_MHz": {"HSE06": 1.73, "DD-PBE0": 2.37, "r²SCAN": -1.23}, "axial_b_MHz": {"HSE06": 4.44, "DD-PBE0": 4.5, "r²SCAN": 3.92, "PBEsol": 3.98}, "principal_values_in_HSE06_MHz": [10.6, -3.75, -1.68], "axis_of_b_in_HSE06": "0.06 0.99 0.14"}], "agreement_between_methods": {"about": "Each is against HSE06. The overlap is 1 − Σ|s − s′|/Σ(|s| + |s′|) over all atoms, and is 1 where their spins are the same. The counts and the mean are over the shells above that have a principal value of 5 MHz or more in HSE06, and the mean is of the changes' sizes, in the principal value whose axis lies nearest to that of HSE06's largest. DD-PBE0 has nearly HSE06's share of exact exchange in this host, so their agreement is little test.", "DD-PBE0": {"overlap_of_the_atoms'_spins": 1.0, "shells_with_the_same_sign_of_a": "7 of 7", "same_strongest_shell": true, "mean_change_in_the_largest_principal_value_percent": 2}, "r²SCAN": {"overlap_of_the_atoms'_spins": 0.97, "shells_with_the_same_sign_of_a": "6 of 7", "same_strongest_shell": true, "mean_change_in_the_largest_principal_value_percent": 12}, "PBEsol": {"overlap_of_the_atoms'_spins": 0.94, "shells_with_the_same_sign_of_a": "7 of 7", "same_strongest_shell": true, "mean_change_in_the_largest_principal_value_percent": 12}}, "host_crystal": {"space_group": "P2_1/c", "primitive_cell_Å": ["5.1136 0.0000 -0.0068", "0.0000 5.1816 0.0000", "-0.8647 0.0000 5.2237"], "supercell_matrix": [[-1, 2, -1], [1, 2, 1], [2, -1, -1]], "nearest_image_Å": 12.4}, "run_times": ["a rough start in PBEsol or PBEsol+U, an HSE06 relaxation, and the couplings in HSE06 and then in the three other methods, in VASP (145 atoms): 8,734 s on 16 vCPUs (AMD EPYC)."]}